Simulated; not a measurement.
{"formula": "MgNi9Sb2", "space_group": "P4/mmm", "property": "Mössbauer parameters", "of": {"nucleus": "121Sb"}, "method": {"name": "r²SCAN", "program": "dft", "known_error": "In our tests its isomer shifts missed 16 measured ones by 0.5 mm/s on average, and its quadrupole couplings missed 83 measured ones of various elements, three of them Sb's, by 10% in the median."}, "notes": ["The parameters are for atoms at rest. Velocities are for the γ ray of 37.13 keV. The coupling is eQVzz, for the ground level's tabulated quadrupole moment Q of −543 mb (Stone, IAEA, INDC(NDS)-0833, 2021).", "The hyperfine field rests on the calculated magnetic order, leaves out its orbital and dipolar parts, and isn't given as a value. At Sb in Pd₂MnSb it was 15% too large (Phys. Rev. C 13, OSTI 7362589).", "The isomer shift is against InSb, from the density at the nucleus by a straight line that is fitted to the measured shifts of 16 sites. In our tests that line put InSb itself at +0.47 mm/s, and not at zero. How well it ranks similar crystals hasn't been tested.", "Spin–orbit coupling is left out, which can move the gradients at and beside Sb. In our tests it moved some heavy elements' by next to nothing, and Bi's in Bi₂Se₃ by over half.", "The gradients are those of the magnetic state, whose order, uneven filling of the orbitals or slight distortion can give a site a gradient or an asymmetry that the structure's symmetry forbids.", "The remaining notes are on the crystal's structure and ground state.", "r²SCAN can give a metal moments that are too large, or that the real one lacks, and can choose the wrong order."], "values": {"sites": {"Sb": {"isomer_shift_mm_per_s": 2.85, "quadrupole_coupling_mm_per_s": -0.93, "Vzz_1e21_V_per_m2": 2.13, "asymmetry": 0, "Vzz_axis": "along c", "contact_hyperfine_field_T": null}}}, "structure": {"cell": {"a": 3.673, "c": 10.923}, "sites": [["Mg", "1a", 0, 0, 0], ["Ni", "1c", 0.5, 0.5, 0], ["Ni", "2e", 0, 0.5, 0.5], ["Ni", "2h", 0.5, 0.5, 0.3355], ["Ni", "4i", 0, 0.5, 0.1629], ["Sb", "2g", 0, 0, 0.3272]], "relaxed_in": "r²SCAN", "starting_structure": "a calculated one from the Alexandria database"}, "ground_state": {"method": "r²SCAN", "program": "dft", "energy_above_hull_meV_per_atom": 59, "magnetic_order": "ferromagnetic"}, "notes_on_the_results": {"notes": ["At Sb the calculation gives a contact hyperfine field of −4.1 T, counted as positive along the crystal's net spin moment.", "By Löwdin's projections, Sb's valence shell holds 1.63 s and 3.61 p electrons, of which the p orbital along the axis of Vzz holds 1.20 electrons, and the two across it 1.21 each on average. These counts move charge from anions to cations, so they compare only between sites with like neighbours, and to about 0.03 electron. In our tests an imbalance of under 0.2 electron followed the gradient poorly. In a few test crystals an s electron was worth about −19 mm/s of shift, and a p electron +1."]}, "run_times": {"this_property": ["r²SCAN single point with electric field gradients, 2 runs (12 atoms, spin-polarised): 46 s (588 k-points) and 2.1 min (1,152 k-points) on 16 vCPUs (AMD EPYC).", "r²SCAN single point (12 atoms, 588 k-points, spin-polarised): 55 s on 16 vCPUs (AMD EPYC).", "Together these used 61 vCPU-minutes."]}}